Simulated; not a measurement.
{"formula": "NdRu4B4", "space_group": "I4_1/acd", "property": "plasma frequency and Fermi velocity", "method": {"name": "r²SCAN", "program": "Our DFT code and BoltzTraP2 26.3.1", "known_error": "In our tests on 28 metals, its plasma frequencies missed the measured ones by 13% in the median and were mostly too high, most of all in the magnets Fe and FeSn, at 1.7 and 2.6 times the measured."}, "notes": ["BoltzTraP2 interpolated the bands from 851 irreducible k-points. The sums over the Fermi surface are at 300 K, without spin–orbit coupling. The plasma frequency is Drude's, unscreened. All electrons are taken to have one mean free path λ, which isn't calculated. Correlations that make electrons heavier are left out.", "The remaining notes are on the crystal's structure and ground state.", "A real form can lie above another if it is made at high pressure or temperature. DFT can also misrank two forms, as r²SCAN puts rutile above anatase, and hcp Co above bcc.", "Nd is calculated as trivalent, with its 4f electrons held in the core, so their moment and levels are left out. Its PAW file is pslibrary's, regenerated with an added f projector that was set by agreement with VASP."], "caution": "The crystal's structure or ground state is in some doubt; see the notes after the results.", "values": {"plasma_frequency_eV": 2.33, "rms_fermi_velocity_1e5_m_per_s": 1.72, "resistivity_times_mean_free_path_1e-16_ohm_m2": 16.8, "lowest_plasma_frequency_eV": 1.64, "highest_plasma_frequency_eV": 2.61, "resistivity_times_mean_free_path_along_best_axis_1e-16_ohm_m2": 13.5, "resistivity_times_mean_free_path_along_worst_axis_1e-16_ohm_m2": 32.5}, "structure": {"origin_choice": 2, "cell": {"a": 7.513, "c": 15.078}, "sites": [["Nd", "8b", 0, 0.25, 0.125], ["Ru", "32g", 0.1154, 0.1049, 0.4365], ["B", "32g", 0.1439, 0.0837, 0.2935]], "relaxed_in": "r²SCAN", "starting_structure": "a calculated one from the Materials Project"}, "ground_state": {"method": "r²SCAN", "program": "our DFT code", "energy_above_hull_meV_per_atom": 36, "magnetic_order_without_4f_moments": "none"}, "notes_on_the_results": {"notes": ["The plasma frequency is 2.61 eV in the ab plane and 1.64 along c, with a root mean square of 2.33. On their own k-mesh, these sums have 0.83 states per eV and atom at the Fermi level.", "The resistivity times λ is 13.5 × 10⁻¹⁶ Ω m² in the ab plane and 32.5 along c, with a harmonic mean of 16.8.", "The remaining notes are on the crystal's structure and ground state.", "Another structure of this formula, one built by analogy with a form of NdOs₄B₄, in space group P4_2/n, lies 35 meV per atom below the crystal."]}, "run_times": {"this_property": ["Our DFT code, r²SCAN single point with band energies, 10 runs (36 atoms, 147 k-points): from 21 s (bands at 27 k-points) to 1.8 min (bands at 320 k-points) on 16 vCPUs (AMD EPYC), summing to 13 min.", "BoltzTraP2, band interpolation and Boltzmann transport, 5 runs (36 atoms, 13 bands): from 3 s (27 irreducible k-points) to 13 s (851 irreducible k-points) on 4 vCPUs (AMD EPYC), summing to 29 s.", "Together these used 3.5 vCPU-hours."]}}